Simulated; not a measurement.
{"formula": "CrSnVO6", "space_group": "P4_2nm", "property": "piezoelectric response", "method": {"name": "r²SCAN+U (U = 1 eV on Cr and 1 eV on V), from the Berry phases and stresses of strained cells, the Born charges and the vibrations at Γ, at 0 K, with those charges from Berry phases, and with the electronic permittivity in HSE06, in its magnetic order", "program": "dft", "known_error": "In our tests of r²SCAN on three crystals like wurtzite, d₃₃ was 2 to 20% from the measured one, and a soft crystal's coefficients, or those whose electrons' and atoms' parts largely cancel, can be much further off; none of those tests was on a magnet."}, "notes": ["Perturbation theory here doesn't take r²SCAN with spin, so the electronic permittivity, on which k² and g rest in part, is HSE06's. In our tests HSE06's electronic permittivity was 5% below the measured one in MnO, and 7 to 25% below PBEsol+U's in four oxides.", "The coefficients are the independent ones of one domain, in Voigt's notation, with x along a and y in the plane of a and b. e is for a held strain, and d for a free crystal. Both change sign in the inverted crystal.", "The values leave out spin–orbit coupling.", "The remaining notes are on the crystal's structure and ground state.", "In our tests on oxides, the gap in r²SCAN with a U missed measured ones by 0.5 eV on average, and was about as often too wide as too narrow.", "r²SCAN+U can choose the wrong magnetic order, or give one to a crystal that really has none."], "structure": {"cell": {"a": 4.593, "c": 8.989}, "sites": [["Cr", "2a", 0, 0, 0], ["Sn", "2a", 0, 0, 0.3316], ["V", "2a", 0, 0, 0.6664], ["O", "4c", 0.1848, 0.1848, 0.8247], ["O", "4c", 0.1958, 0.1958, 0.512], ["O", "4c", 0.2062, 0.2062, 0.1607]], "relaxed_in": "r²SCAN+U (U = 1 eV on Cr and 1 eV on V)", "starting_structure": "a calculated one from the Alexandria database"}, "values": {"largest_longitudinal_e_C_per_m2": 1.0, "largest_longitudinal_d_pC_per_N": 3.6, "largest_shear_d_pC_per_N": 7.4, "size_of_hydrostatic_d_pC_per_N": 3.6, "largest_longitudinal_g_mV_m_per_N": 11.0, "largest_thickness_coupling_k2_percent": 0.9, "largest_shear_thickness_coupling_k2_percent": 1.8, "largest_clamped_film_e31f_C_per_m2": 1.12, "largest_harvesting_figure_GPa": 4.0, "e_C_per_m2": {"e15": 0.81, "e31": 1.04, "e33": -0.18}, "d_pC_per_N": {"d15": 7.4, "d31": 3.0, "d33": -2.4}, "elastic_constants_GPa": {"C11": 272, "C12": 196, "C13": 154, "C33": 462, "C44": 110, "C66": 220}}, "ground_state": {"method": "r²SCAN+U", "program": "dft", "energy_above_hull_meV_per_atom": 92, "magnetic_order": "antiferromagnetic"}, "notes_on_the_results": {"notes": ["The longitudinal e is largest in size along any direction 56° from c, at +1.00 C/m². Of that, +0.20 comes from the electrons with the atoms held, and +0.80 from the atoms' shifts.", "A plate's most nearly longitudinal thickness vibration has a coupling k² of up to 0.9%, with the plate's normal along (x, y, z) = (0.88, 0.00, 0.47). Along it, the static permittivity with the cell held is 36.5, and the stiffness against stretching is 317 GPa. A shear thickness vibration's k² is up to 1.8%, with the normal along any direction normal to c. Its motion is along (x, y, z) = (0.00, 0.00, 1.00) if the normal lies along x, with an e of 0.81 C/m² in size and a stiffness at zero field of 110 GPa. The static permittivity along that normal is 37.0.", "In a film that its substrate holds in the plane, the transverse coefficient e₃₁,f, which is the charge on its faces for a stretch in the plane, is up to 1.12 C/m² in size, with the film's normal along (x, y, z) = (0.19, 0.19, 0.96). With that normal, e₃₁,f is +1.12 C/m² for a stretch along (x, y, z) = (0.71, −0.71, 0.00), against +0.69 for one across that. Of the +1.12, +0.19 comes from the electrons with the atoms held, and +0.93 from the atoms' shifts, to which the vibration at 323 cm⁻¹ (64% V, 16% Sn and 14% O, by kinetic energy) gives +0.83. The harvesting figure e₃₁,f²/ε is up to 4.0 GPa, with the normal along (x, y, z) = (0.17, 0.17, 0.97), where the film's relative permittivity is 35.2.", "In size, the largest longitudinal d is 3.6 pC/N, along any direction 59° from c. The largest voltage coefficient g of a plate with electrodes on its faces, which is d over the free crystal's permittivity, both along its normal, is 11.0 mV m/N, along any direction 58° from c. The largest shear coefficient of any cut is 7.4 pC/N in size, with the field along any direction normal to c, and the shear in a plane that contains the field. The hydrostatic coefficient, which is the polarisation that an equal pressure on all sides gives, is 3.6 pC/N in size. For a field along the polar axis, in whichever sense gives the larger result, the least of the three principal strain coefficients is −2.4 pC/N.", "For comparison, the crystal was relaxed again and calculated wholly in PBEsol, with a U of 2.8 eV on Cr and 2.4 eV on V. Its volume there is the same. Its gap on the k-mesh is then 0.74 eV. That gives a largest longitudinal e of 0.87 C/m² and d of 3.4 pC/N. That relaxation, and any run in PBEsol with phonons or Berry phases, count in this record's times, but not in its values."]}, "run_times": {"this_property": ["r²SCAN+U finite-difference Γ-point phonons with their ground state (36 atoms, 147 k-points, spin-polarised): 21 min on 16 vCPUs (AMD EPYC).", "r²SCAN+U single point with Berry-phase polarisation, 27 runs (36 atoms, spin-polarised): from 36 s to 3.9 min (both of those: 6×6×6 k-mesh) on 16 vCPUs (AMD EPYC), summing to 57 min.", "HSE06 single point (36 atoms, 32 k-points, spin-polarised): 1.7 min on 16 vCPUs (AMD EPYC).", "HSE06 DFPT permittivity and Born charges with their ground state (36 atoms, 32 k-points, further k-points of its own for the field's response, spin-polarised): 9.3 min on 32 vCPUs (AMD EPYC).", "PBEsol+U single point (36 atoms, 32 k-points, spin-polarised): 26 s on 4 vCPUs (AMD EPYC).", "PBEsol+U single point, 2 runs (36 atoms, spin-polarised): 21 s (128 k-points) and 21 s (147 k-points) on 16 vCPUs (AMD EPYC).", "PBEsol+U relaxation (36 atoms, 75 k-points, spin-polarised, 5 steps): 21 s on 16 vCPUs (AMD EPYC).", "PBEsol+U single point with band energies, 2 runs (36 atoms, 147 k-points, spin-polarised): 23 s (bands at 3 k-points) and 44 s (bands at 38 k-points) on 16 vCPUs (AMD EPYC).", "PBEsol+U DFPT Γ-point phonons, permittivity and Born charges with their ground state (36 atoms, 147 k-points, further k-points of its own for the field's response, spin-polarised): 8.6 min on 16 vCPUs (AMD EPYC).", "PBEsol+U single point with Berry-phase polarisation, 5 runs (36 atoms, 7×7×7 k-mesh, spin-polarised): 47 s to 1.8 min each on 16 vCPUs (AMD EPYC), summing to 6.3 min.", "Together these used 31 vCPU-hours."]}}